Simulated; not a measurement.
{"formula": "K2Pt(CN)6", "space_group": "P-31m", "property": "spin–orbit splittings at the band edges", "method": {"name": "r²SCAN with spin–orbit coupling", "program": "dft", "known_error": "In our tests on 11 semiconductors with no atom heavier than tellurium, r²SCAN's split-off energies were typically 5% under the measured ones (in Carrier and Wei, arXiv:cond-mat/0403409), while its gaps are usually too narrow, and its spin splittings have had only one test against measurement (Sakano et al., arXiv:1205.3005)."}, "notes": ["The bands, and so the gap, were made self-consistent with spin–orbit coupling, with no atom moved.", "The crystal has an inversion, which with time reversal keeps every level twofold, so no band's spins are split.", "The remaining notes are on the crystal's structure and ground state.", "The gap in r²SCAN is typically 20 to 30% too narrow, by our tests."], "structure": {"cell": {"a": 7.427, "c": 6.701}, "sites": [["K", "2c", "1/3", "2/3", 0], ["Pt", "1b", 0, 0, 0.5], ["C", "6k", 0.2204, 0, 0.3256], ["N", "6k", 0.3457, 0, 0.2233]], "relaxed_in": "r²SCAN", "starting_structure": "a measured one from the Crystallography Open Database"}, "values": {"r²SCAN_gap_without_the_coupling_eV": 6.06, "r²SCAN_gap_with_the_coupling_eV": 5.97, "valence_top_at": "L", "conduction_bottom_at": "L", "valence_spin_splitting_meV": 0, "valence_spin_splitting_coefficient_α_eV_Å": 0, "conduction_spin_splitting_meV": 0, "conduction_spin_splitting_coefficient_α_eV_Å": 0}, "ground_state": {"method": "r²SCAN", "program": "dft", "energy_above_hull_meV_per_atom": 193, "magnetic_order": "none"}, "notes_on_the_results": {"notes": ["Without the coupling, the valence edge at L has three levels within 283 meV. With it, the second pair of levels there lies 318 meV lower than the first, and the third 417 meV lower. The closest fit to one threefold level has a split-off energy of 284 meV, with the reverse of the coupling's sign in p orbitals. That doesn't count as a value, since without the coupling another level lies only 70 meV beyond them, and may be among those pairs.", "Without the coupling, the conduction edge isn't a threefold level that lies clear of the other bands, so it gets no split-off energy."]}, "run_times": {"this_property": ["r²SCAN+SOC single point with band energies (15 atoms, 36 k-points, with a search for the band edges over many further k-points): 11 s on 16 vCPUs (AMD EPYC)."]}}